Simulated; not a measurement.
{"material": "amorphous Al₅₅Si₄₅ oxide", "nominal_atomic_percent": {"Al": 20.18, "O": 63.3, "Si": 16.51}, "how_its_cells_were_made": "The learned potential PET-MAD-S 1.6 cooled 6 melts of about 99 atoms (starting temperature 3800 to 4000 K) at 83 to 87 K/ps, with its pressure corrected to DFT's, to 45% of their starting temperature, and then to 300 K in a few ps. VASP, in r²SCAN+rVV10 without spin, then relaxed each glass's atoms and volume at 0 K. Springs kept the hot anions from pairing. So fast a quench leaves more disorder than a real glass has, and the composition may really crystallise or unmix.", "cell": "Number 6 of 6. One cell's values scatter about the glass's.", "atoms_in_the_cell": {"Al": 20, "O": 62, "Si": 16}, "structure": {"method": "A learned potential's quench, last relaxed in r²SCAN+rVV10 by our DFT code.", "cubic_cell_side_angstrom": 11.119, "positions_angstrom": {"Al": [[10.61, 5.92, 6.11], [5.34, 2.51, 1.53], [1.67, 9.58, 2.57], [2.98, 6.74, 1.82], [9.29, 4.45, 8.73], [5.66, 4.19, 10.05], [7.53, 10.58, 7.31], [11.02, 2.96, 5.11], [6.29, 10.79, 1.5], [4.7, 7.16, 10.23], [10.19, 9.21, 2.85], [5.17, 5.13, 1.4], [8.75, 1.07, 4.42], [0.61, 6.05, 8.84], [8.33, 4.75, 5.89], [3.53, 5.99, 8.2], [3.36, 9.67, 0.3], [3.61, 9.9, 6.54], [3.8, 5.98, 4.27], [0.78, 10.73, 0.11]], "O": [[3.96, 5.4, 2.66], [11.04, 0.92, 10.6], [5.18, 6.93, 4.61], [0.59, 8.86, 3.79], [7.01, 9.85, 0.23], [3.63, 2.36, 5.18], [7.85, 1.12, 7.75], [0.71, 6.97, 5.67], [3.52, 2.89, 7.76], [10.59, 5.26, 7.75], [6.54, 10.09, 3.06], [2.52, 10.93, 3.22], [8.26, 5.19, 2.7], [5.86, 2.48, 6.69], [6.63, 7.12, 6.83], [4.66, 9.04, 10.34], [6.11, 3.87, 2.43], [8.19, 3.77, 7.37], [4.73, 3.69, 0.33], [2.68, 8.55, 1.54], [5.17, 9.16, 6.18], [8.5, 9.1, 7.13], [2.37, 0.14, 0.7], [10.04, 4.43, 5.31], [7.06, 4.45, 4.84], [7.58, 11.05, 5.38], [4.5, 10.59, 1.4], [1.76, 9.44, 10.35], [9.08, 10.43, 3.55], [1.17, 2.62, 9.05], [8.14, 2.46, 3.54], [1.88, 5.76, 0.93], [3.07, 7.28, 9.4], [9.51, 7.64, 2.78], [0.15, 9.93, 1.59], [6.5, 1.34, 1.24], [6.59, 5.27, 0.08], [3.01, 4.85, 5.3], [10.15, 1.53, 5.23], [7.72, 8.4, 4.78], [4.1, 0.43, 6.79], [2.46, 7.09, 3.7], [8.92, 6.49, 6.13], [4.5, 6.7, 0.75], [8.29, 5.74, 9.27], [3.88, 1.95, 2.27], [2.06, 5.0, 8.29], [3.98, 6.86, 6.85], [4.84, 5.55, 9.26], [11.06, 5.58, 10.31], [9.78, 3.09, 9.63], [0.77, 7.72, 8.5], [6.56, 7.6, 10.03], [1.33, 3.19, 6.42], [2.5, 9.07, 5.46], [10.56, 5.41, 1.75], [8.59, 6.84, 0.59], [6.51, 3.02, 9.18], [1.24, 3.17, 3.99], [6.53, 10.01, 8.66], [2.8, 9.55, 8.03], [0.56, 3.38, 0.39]], "Si": [[1.99, 3.36, 7.93], [7.61, 6.37, 10.55], [7.59, 9.88, 4.19], [0.51, 5.02, 0.6], [5.23, 7.55, 6.08], [7.09, 2.51, 7.78], [7.45, 3.92, 3.36], [9.23, 6.27, 1.99], [2.43, 3.41, 5.02], [3.33, 0.5, 2.04], [6.31, 9.31, 10.05], [1.58, 7.97, 4.79], [4.33, 1.97, 6.61], [7.98, 7.85, 6.3], [2.05, 8.57, 8.97], [0.02, 2.49, 10.24]]}}, "density": {"method": "The volume that VASP's r²SCAN+rVV10 gave after the learned potential's quench.", "known_error": "It was 4% from the measured density (root mean square) in 45 oxide glasses and dense films.", "g_per_cm3": 2.39}, "thermal_conductivity": {"method": "Calculated by the harmonic theory of Allen and Feldman, in r²SCAN+rVV10 without spin, by our plane-wave PAW DFT code. That relaxed the cell's atoms again at its volume, to 0.003 eV/Å, and found its force constants by perturbation theory, at 500 eV and Γ. They were interpolated to 4×4×4 wavevectors, with the long-ranged forces of the Born charges. A mode's diffusivity sums its couplings to the others by the heat flux, and we gave that sum's delta function a Gaussian's standard deviation of 1.5 meV, which is four spacings of the lower half of the modes. The modes have Bose–Einstein statistics, and the structure is frozen at every temperature. Anharmonicity, the long free paths of sound waves, any electrons' heat and a film's interfaces are left out.", "known_error": "It usually reads low, and it failed its check on films. For about 55 bulk oxide glasses at room temperature, it gave a median 0.8 of the measured value, and 0.65 to 1.1 for eight in ten. About a quarter of those were measured as diffusivities, which we multiplied by our own heat capacities. For 19 oxide and nitride films the median was 0.8 too, but that range was 0.5 to 1.6, and it predicted the changes between one laboratory's films no better than assuming none. In–Zn and In–Ga–Zn oxides read 0.45 to 0.75, and no oxide of Hf or Zr could be checked. Other temperatures are nearly unchecked, and the cold values can be much lower still, as Si₃N₄'s was at 100 K.", "at_300_k_w_per_m_k": 0.9, "along_x_y_and_z_at_300_k_w_per_m_k": [0.883, 1.07, 0.746], "by_temperature_w_per_m_k": {"100 K": 0.413, "150 K": 0.597, "200 K": 0.73, "250 K": 0.827, "300 K": 0.9, "400 K": 0.998, "500 K": 1.06, "600 K": 1.1}}, "dielectric_response": {"method": "Perturbation theory in r²SCAN+rVV10 by our DFT code, on a shifted 2×2×2 mesh, with the ions' part from the harmonic modes at Γ. One soft mode can dominate that part in a cell.", "known_error": "These weren't themselves checked against measurements. In 356 oxide cells both constants were a median 2% above those of a method in VASP, whose static constant erred by about 25% against measured oxides. That one was 1.6 to 1.8 times too high for five of nine films with much La or Zr, and only 0.4 to 0.6 of the four highest measured constants, those of Nb₂O₅, SrTa₂O₆, LaLuO₃ and a bismuth borate.", "electronic_dielectric_constant": 2.29, "static_dielectric_constant": 4.84, "mean_born_charges_e": {"Al": 2.64, "O": -1.65, "Si": 3.08}}, "run_times": ["r²SCAN+rVV10 relaxation, perturbation theory with a field and Allen–Feldman sums in our DFT code (98 atoms): 412 s on 16 vCPUs (AMD EPYC)."]}